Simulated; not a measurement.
{"series": "on Ge(100)-(2×1), with one H on each dimer atom: MMe₃ swaps Me for the hydrogen of Ge–H", "what_changes": "the central atom M", "about": "These values are gathered from the members' own records, and the series may have further members that aren't given here. A pair of members is compared in the methods that have both. The methods disagree on it if two put it in opposite orders, each by more than any stated margin, and it's otherwise too close to tell if one is within that margin. Signs are counted likewise. A percentage is null where the mean size is within the margin. Agreement between methods doesn't show that they're right.", "quantities": [{"quantity": "the barrier from the lowest earlier minimum on the surface to the saddle, in eV", "methods_and_checks": ["Plane-wave PAW DFT on slabs in the DFT code, with no zero-point terms. A learned potential proposed the structures, r²SCAN+rVV10 converged them, and any other method is a single point on those. This sort of step hasn't been checked against measurements. Where 17 of our saddles' energies from the gas were set against experiments, mostly for small molecules on silicon and metals, r²SCAN+rVV10 was off by 0.38 eV on average (70% of their mean size), and too low in 16. On the same structures the error was 0.30 eV (55%) in rev-vdW-DF2, 0.28 eV (51%) in RPBE. RPBE has no dispersion term, so can put a state that dispersion binds, as it does a large adsorbed molecule, far too high. The methods' agreement is therefore also counted without it."], "members": [{"member": "Al (monomer)", "r²SCAN+rVV10": 1.01, "HSE06-D3(BJ)": 1.04, "rev-vdW-DF2": 0.93, "RPBE": 1.03, "ωB97M-V": 1.25}, {"member": "Ga", "r²SCAN+rVV10": 1.16, "HSE06-D3(BJ)": 1.21, "rev-vdW-DF2": 1.08, "RPBE": 1.24, "ωB97M-V": 1.41}, {"member": "In", "r²SCAN+rVV10": 1.22, "HSE06-D3(BJ)": 1.27, "rev-vdW-DF2": 1.12, "RPBE": 1.29, "ωB97M-V": 1.49}], "agreement": {"margin": 0.03, "all methods but RPBE": {"on_each_member's_sign": {"agree": 3, "disagree": 0}, "on_each_pair's_order": {"agree": 3, "disagree": 0}}, "all methods": {"on_each_member's_sign": {"agree": 3, "disagree": 0}, "on_each_pair's_order": {"agree": 3, "disagree": 0}}, "HSE06-D3(BJ) against r²SCAN+rVV10": {"on_each_member's_sign": {"agree": 3, "disagree": 0}, "on_each_pair's_order": {"agree": 3, "disagree": 0}, "mean_difference": 0.0433, "mean_absolute_difference_as_percent_of_the_mean_size": 3.8, "mean_absolute_difference_in_changes_between_members_as_percent_of_their_mean_size": 9.5}, "rev-vdW-DF2 against r²SCAN+rVV10": {"on_each_member's_sign": {"agree": 3, "disagree": 0}, "on_each_pair's_order": {"agree": 3, "disagree": 0}, "mean_difference": -0.0867, "mean_absolute_difference_as_percent_of_the_mean_size": 7.7, "mean_absolute_difference_in_changes_between_members_as_percent_of_their_mean_size": 9.5}, "ωB97M-V against r²SCAN+rVV10": {"on_each_member's_sign": {"agree": 3, "disagree": 0}, "on_each_pair's_order": {"agree": 3, "disagree": 0}, "mean_difference": 0.253, "mean_absolute_difference_as_percent_of_the_mean_size": 22.4, "mean_absolute_difference_in_changes_between_members_as_percent_of_their_mean_size": 14.3}, "RPBE against r²SCAN+rVV10": {"on_each_member's_sign": {"agree": 3, "disagree": 0}, "on_each_pair's_order": {"agree": 3, "disagree": 0}, "mean_difference": 0.0567, "mean_absolute_difference_as_percent_of_the_mean_size": 5.0, "mean_absolute_difference_in_changes_between_members_as_percent_of_their_mean_size": 28.6}}}, {"quantity": "the largest rise on the whole way from the reactants to the products, any desorption included, in eV", "methods_and_checks": ["Plane-wave PAW DFT on slabs in the DFT code, with no zero-point terms. A learned potential proposed the structures, r²SCAN+rVV10 converged them, and any other method is a single point on those. This sort of step hasn't been checked against measurements. Where 17 of our saddles' energies from the gas were set against experiments, mostly for small molecules on silicon and metals, r²SCAN+rVV10 was off by 0.38 eV on average (70% of their mean size), and too low in 16. On the same structures the error was 0.30 eV (55%) in rev-vdW-DF2, 0.28 eV (51%) in RPBE. RPBE has no dispersion term, so can put a state that dispersion binds, as it does a large adsorbed molecule, far too high. The methods' agreement is therefore also counted without it."], "members": [{"member": "Al (monomer)", "r²SCAN+rVV10": 1.01, "HSE06-D3(BJ)": 1.04, "rev-vdW-DF2": 0.93, "RPBE": 1.32, "ωB97M-V": 1.25}, {"member": "Ga", "r²SCAN+rVV10": 1.16, "HSE06-D3(BJ)": 1.21, "rev-vdW-DF2": 1.08, "RPBE": 1.61, "ωB97M-V": 1.41}, {"member": "In", "r²SCAN+rVV10": 1.22, "HSE06-D3(BJ)": 1.27, "rev-vdW-DF2": 1.12, "RPBE": 1.63, "ωB97M-V": 1.49}], "agreement": {"margin": 0.03, "all methods but RPBE": {"on_each_member's_sign": {"agree": 3, "disagree": 0}, "on_each_pair's_order": {"agree": 3, "disagree": 0}}, "all methods": {"on_each_member's_sign": {"agree": 3, "disagree": 0}, "on_each_pair's_order": {"agree": 2, "disagree": 0, "too_close_to_tell": 1}}, "HSE06-D3(BJ) against r²SCAN+rVV10": {"on_each_member's_sign": {"agree": 3, "disagree": 0}, "on_each_pair's_order": {"agree": 3, "disagree": 0}, "mean_difference": 0.0433, "mean_absolute_difference_as_percent_of_the_mean_size": 3.8, "mean_absolute_difference_in_changes_between_members_as_percent_of_their_mean_size": 9.5}, "rev-vdW-DF2 against r²SCAN+rVV10": {"on_each_member's_sign": {"agree": 3, "disagree": 0}, "on_each_pair's_order": {"agree": 3, "disagree": 0}, "mean_difference": -0.0867, "mean_absolute_difference_as_percent_of_the_mean_size": 7.7, "mean_absolute_difference_in_changes_between_members_as_percent_of_their_mean_size": 9.5}, "ωB97M-V against r²SCAN+rVV10": {"on_each_member's_sign": {"agree": 3, "disagree": 0}, "on_each_pair's_order": {"agree": 3, "disagree": 0}, "mean_difference": 0.253, "mean_absolute_difference_as_percent_of_the_mean_size": 22.4, "mean_absolute_difference_in_changes_between_members_as_percent_of_their_mean_size": 14.3}, "RPBE against r²SCAN+rVV10": {"on_each_member's_sign": {"agree": 3, "disagree": 0}, "on_each_pair's_order": {"agree": 2, "disagree": 0, "too_close_to_tell": 1}, "mean_difference": 0.39, "mean_absolute_difference_as_percent_of_the_mean_size": 34.5, "mean_absolute_difference_in_changes_between_members_as_percent_of_their_mean_size": 66.7}}}, {"quantity": "the saddle's energy from the gas, in eV", "methods_and_checks": ["Plane-wave PAW DFT on slabs in the DFT code, with no zero-point terms. A learned potential proposed the structures, r²SCAN+rVV10 converged them, and any other method is a single point on those. This sort of step hasn't been checked against measurements. Where 17 of our saddles' energies from the gas were set against experiments, mostly for small molecules on silicon and metals, r²SCAN+rVV10 was off by 0.38 eV on average (70% of their mean size), and too low in 16. On the same structures the error was 0.30 eV (55%) in rev-vdW-DF2, 0.28 eV (51%) in RPBE. RPBE has no dispersion term, so can put a state that dispersion binds, as it does a large adsorbed molecule, far too high. The methods' agreement is therefore also counted without it."], "members": [{"member": "Al (monomer)", "r²SCAN+rVV10": 0.43, "HSE06-D3(BJ)": 0.33, "rev-vdW-DF2": 0.41, "RPBE": 1.32, "ωB97M-V": 0.63}, {"member": "Ga", "r²SCAN+rVV10": 0.63, "HSE06-D3(BJ)": 0.57, "rev-vdW-DF2": 0.63, "RPBE": 1.61, "ωB97M-V": 0.85}, {"member": "In", "r²SCAN+rVV10": 0.65, "HSE06-D3(BJ)": 0.58, "rev-vdW-DF2": 0.64, "RPBE": 1.63, "ωB97M-V": 0.89}], "agreement": {"margin": 0.03, "all methods but RPBE": {"on_each_member's_sign": {"agree": 3, "disagree": 0}, "on_each_pair's_order": {"agree": 2, "disagree": 0, "too_close_to_tell": 1}}, "all methods": {"on_each_member's_sign": {"agree": 3, "disagree": 0}, "on_each_pair's_order": {"agree": 2, "disagree": 0, "too_close_to_tell": 1}}, "HSE06-D3(BJ) against r²SCAN+rVV10": {"on_each_member's_sign": {"agree": 3, "disagree": 0}, "on_each_pair's_order": {"agree": 2, "disagree": 0, "too_close_to_tell": 1}, "mean_difference": -0.0767, "mean_absolute_difference_as_percent_of_the_mean_size": 13.5, "mean_absolute_difference_in_changes_between_members_as_percent_of_their_mean_size": 18.2}, "rev-vdW-DF2 against r²SCAN+rVV10": {"on_each_member's_sign": {"agree": 3, "disagree": 0}, "on_each_pair's_order": {"agree": 2, "disagree": 0, "too_close_to_tell": 1}, "mean_difference": -0.01, "mean_absolute_difference_as_percent_of_the_mean_size": 1.8, "mean_absolute_difference_in_changes_between_members_as_percent_of_their_mean_size": 9.1}, "ωB97M-V against r²SCAN+rVV10": {"on_each_member's_sign": {"agree": 3, "disagree": 0}, "on_each_pair's_order": {"agree": 2, "disagree": 0, "too_close_to_tell": 1}, "mean_difference": 0.22, "mean_absolute_difference_as_percent_of_the_mean_size": 38.6, "mean_absolute_difference_in_changes_between_members_as_percent_of_their_mean_size": 18.2}, "RPBE against r²SCAN+rVV10": {"on_each_member's_sign": {"agree": 3, "disagree": 0}, "on_each_pair's_order": {"agree": 2, "disagree": 0, "too_close_to_tell": 1}, "mean_difference": 0.95, "mean_absolute_difference_as_percent_of_the_mean_size": 166.7, "mean_absolute_difference_in_changes_between_members_as_percent_of_their_mean_size": 40.9}}}, {"quantity": "the adsorption energy, in eV", "methods_and_checks": ["Plane-wave PAW DFT on slabs in the DFT code, with no zero-point terms. A learned potential proposed the structures, r²SCAN+rVV10 converged them, and any other method is a single point on those. This sort of step hasn't been checked against measurements. Where 17 of our saddles' energies from the gas were set against experiments, mostly for small molecules on silicon and metals, r²SCAN+rVV10 was off by 0.38 eV on average (70% of their mean size), and too low in 16. On the same structures the error was 0.30 eV (55%) in rev-vdW-DF2, 0.28 eV (51%) in RPBE. RPBE has no dispersion term, so can put a state that dispersion binds, as it does a large adsorbed molecule, far too high. The methods' agreement is therefore also counted without it."], "members": [{"member": "Al (monomer)", "r²SCAN+rVV10": -0.58, "HSE06-D3(BJ)": -0.71, "rev-vdW-DF2": -0.52, "RPBE": 0.29, "ωB97M-V": -0.63}, {"member": "Ga", "r²SCAN+rVV10": -0.53, "HSE06-D3(BJ)": -0.64, "rev-vdW-DF2": -0.45, "RPBE": 0.37, "ωB97M-V": -0.56}, {"member": "In", "r²SCAN+rVV10": -0.56, "HSE06-D3(BJ)": -0.69, "rev-vdW-DF2": -0.47, "RPBE": 0.34, "ωB97M-V": -0.6}], "agreement": {"margin": 0.03, "all methods but RPBE": {"on_each_member's_sign": {"agree": 3, "disagree": 0}, "on_each_pair's_order": {"agree": 1, "disagree": 0, "too_close_to_tell": 2}}, "all methods": {"on_each_member's_sign": {"agree": 0, "disagree": 3}, "on_each_pair's_order": {"agree": 1, "disagree": 0, "too_close_to_tell": 2}}, "HSE06-D3(BJ) against r²SCAN+rVV10": {"on_each_member's_sign": {"agree": 3, "disagree": 0}, "on_each_pair's_order": {"agree": 1, "disagree": 0, "too_close_to_tell": 2}, "mean_difference": -0.123, "mean_absolute_difference_as_percent_of_the_mean_size": 22.2, "mean_absolute_difference_in_changes_between_members_as_percent_of_their_mean_size": 40.0}, "rev-vdW-DF2 against r²SCAN+rVV10": {"on_each_member's_sign": {"agree": 3, "disagree": 0}, "on_each_pair's_order": {"agree": 1, "disagree": 0, "too_close_to_tell": 2}, "mean_difference": 0.0767, "mean_absolute_difference_as_percent_of_the_mean_size": 13.8, "mean_absolute_difference_in_changes_between_members_as_percent_of_their_mean_size": 60.0}, "ωB97M-V against r²SCAN+rVV10": {"on_each_member's_sign": {"agree": 3, "disagree": 0}, "on_each_pair's_order": {"agree": 1, "disagree": 0, "too_close_to_tell": 2}, "mean_difference": -0.04, "mean_absolute_difference_as_percent_of_the_mean_size": 7.2, "mean_absolute_difference_in_changes_between_members_as_percent_of_their_mean_size": 40.0}, "RPBE against r²SCAN+rVV10": {"on_each_member's_sign": {"agree": 0, "disagree": 3}, "on_each_pair's_order": {"agree": 1, "disagree": 0, "too_close_to_tell": 2}, "mean_difference": 0.89, "mean_absolute_difference_as_percent_of_the_mean_size": 159.9, "mean_absolute_difference_in_changes_between_members_as_percent_of_their_mean_size": 60.0}}}, {"quantity": "the reaction energy, in eV", "methods_and_checks": ["Plane-wave PAW DFT on slabs in the DFT code, with no zero-point terms. A learned potential proposed the structures, r²SCAN+rVV10 converged them, and any other method is a single point on those. This sort of step hasn't been checked against measurements. Where 17 of our saddles' energies from the gas were set against experiments, mostly for small molecules on silicon and metals, r²SCAN+rVV10 was off by 0.38 eV on average (70% of their mean size), and too low in 16. On the same structures the error was 0.30 eV (55%) in rev-vdW-DF2, 0.28 eV (51%) in RPBE. RPBE has no dispersion term, so can put a state that dispersion binds, as it does a large adsorbed molecule, far too high. The methods' agreement is therefore also counted without it."], "members": [{"member": "Al (monomer)", "r²SCAN+rVV10": 0.17, "HSE06-D3(BJ)": 0.13, "rev-vdW-DF2": 0.12, "RPBE": 0.23, "ωB97M-V": 0.15}, {"member": "Ga", "r²SCAN+rVV10": 0.02, "HSE06-D3(BJ)": -0.01, "rev-vdW-DF2": 0.0, "RPBE": 0.09, "ωB97M-V": 0.01}, {"member": "In", "r²SCAN+rVV10": -0.09, "HSE06-D3(BJ)": -0.12, "rev-vdW-DF2": -0.1, "RPBE": 0.01, "ωB97M-V": -0.09}], "agreement": {"margin": 0.03, "all methods but RPBE": {"on_each_member's_sign": {"agree": 2, "disagree": 0, "too_close_to_tell": 1}, "on_each_pair's_order": {"agree": 3, "disagree": 0}}, "all methods": {"on_each_member's_sign": {"agree": 1, "disagree": 0, "too_close_to_tell": 2}, "on_each_pair's_order": {"agree": 3, "disagree": 0}}, "HSE06-D3(BJ) against r²SCAN+rVV10": {"on_each_member's_sign": {"agree": 2, "disagree": 0, "too_close_to_tell": 1}, "on_each_pair's_order": {"agree": 3, "disagree": 0}, "mean_difference": -0.0333, "mean_absolute_difference_as_percent_of_the_mean_size": 35.7, "mean_absolute_difference_in_changes_between_members_as_percent_of_their_mean_size": 3.8}, "rev-vdW-DF2 against r²SCAN+rVV10": {"on_each_member's_sign": {"agree": 2, "disagree": 0, "too_close_to_tell": 1}, "on_each_pair's_order": {"agree": 3, "disagree": 0}, "mean_difference": -0.0267, "mean_absolute_difference_as_percent_of_the_mean_size": 28.6, "mean_absolute_difference_in_changes_between_members_as_percent_of_their_mean_size": 15.4}, "ωB97M-V against r²SCAN+rVV10": {"on_each_member's_sign": {"agree": 2, "disagree": 0, "too_close_to_tell": 1}, "on_each_pair's_order": {"agree": 3, "disagree": 0}, "mean_difference": -0.01, "mean_absolute_difference_as_percent_of_the_mean_size": 10.7, "mean_absolute_difference_in_changes_between_members_as_percent_of_their_mean_size": 7.7}, "RPBE against r²SCAN+rVV10": {"on_each_member's_sign": {"agree": 1, "disagree": 0, "too_close_to_tell": 2}, "on_each_pair's_order": {"agree": 3, "disagree": 0}, "mean_difference": 0.0767, "mean_absolute_difference_as_percent_of_the_mean_size": 82.1, "mean_absolute_difference_in_changes_between_members_as_percent_of_their_mean_size": 15.4}}}]}